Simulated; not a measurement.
{"formula": "Ba3Cu4Si4", "space_group": "C2/m", "property": "optical response and colour of a metal", "method": {"name": "r²SCAN", "program": "dft", "known_error": "In our tests on 21 metals, its reflectance near 633 nm missed the measured one by 4 percentage points in the median, but by 19 to 28 in copper, TiN and AuAl₂, and in an earlier test by 38 in VN."}, "notes": ["The spectrum is that of independent particles, without local fields or spin–orbit coupling. The free electrons' damping isn't calculated, but taken as 0.1 eV. The transitions between bands are smeared by 0.1 eV, and their lifetimes, which would smooth peaks and dips, are left out.", "A reflectance is a flat surface's at normal incidence, and the colour is that of its mirror reflection in daylight. They and ε are means over polarisations. The film is free-standing and has that mean ε, and the sunlight is AM1.5G. The sphere is far smaller than the wavelength, and a value for a range is a mean over photon energy. The dip is the lowest clear local minimum from 390 to 750 nm, and its place is only rough.", "r²SCAN puts the filled d bands of Cu too high, so any transitions from them begin too low, in a true metal by some tenths of an eV.", "The lowest plasmon is taken as the first energy at which ε₁ rises through zero with an ε₂ under 2, or under 5 if that zero is sharp. The strongest peak of energy loss can lie far higher. Over 8 eV ε₁ often grazes zero, so the plasmon can be many eV wide, and another zero could have counted. Its energy hasn't been tested against measurement."], "values": {"unscreened_plasma_energy_of_free_electrons_eV": 2.87, "least_unscreened_plasma_energy_over_polarisations_eV": 2.55, "polarisation_of_plasmon_and_onset": "in the direction in which the crystal conducts best", "lowest_plasmon_eV": 11.67, "interband_onset_eV": null, "reflectance_percent": {"450 nm": 33, "550 nm": 44, "633 nm": 53, "650 nm": 53}, "permittivity_at_633_nm": {"ε1": -3.1, "ε2": 12}, "dip_in_reflectance": {"wavelength_nm": 440, "reflectance_percent": 33}, "interband_ε2": {"0.5 eV": 51, "0.75 eV": 30, "1 eV": 27, "1.25 eV": 16, "1.5 eV": 15, "2 eV": 11, "3 eV": 8.1, "5 eV": 7.0}, "plasmonic_quality_−ε1/ε2_at_633_nm": 0.25, "colour_CIELAB": {"L*": 73, "a*": 6, "b*": 14, "C*": 15}, "sunlight_absorbed_by_an_opaque_piece_percent": 49, "daylight_through_a_10_nm_film_percent": 46, "width_of_hyperbolic_range_eV": 0.0, "absorption_of_a_small_sphere_in_water_um2_per_um3": {"400 to 700 nm": 23, "700 to 1350 nm": 7.2}, "mean_interband_ε2_from_800_to_2500_nm": 26}, "structure": {"cell": {"a": 24.705, "b": 4.253, "c": 4.752, "beta": 100.56}, "sites": [["Ba", "2a", 0, 0, 0], ["Ba", "4i", 0.3499, 0, 0.8603], ["Cu", "4i", 0.0993, 0, 0.6005], ["Cu", "4i", 0.2529, 0, 0.3161], ["Si", "4i", 0.2017, 0, 0.7159], ["Si", "4i", 0.4509, 0, 0.4542]], "relaxed_in": "r²SCAN", "starting_structure": "a calculated one from the Alexandria database"}, "ground_state": {"method": "r²SCAN", "program": "dft", "energy_above_hull_meV_per_atom": 105, "magnetic_order": "none"}, "notes_on_the_results": {"notes": ["The free electrons' plasma energy is 2.87 eV (3.4 along b, 2.6 at 8° from a and 2.5 nearly perpendicular to the ab plane). The plasmon is given for light polarised in the direction in which the crystal conducts best. That polarisation's ε₁ first rises through zero at 2.55 eV, but with an ε₂ of 4.9 that is too damped to count as a plasmon. With such a loss a zero counts only if its width is under a fifth of its energy, and this one's width is 0.73 eV. The lowest zero that is sharp, or has little loss, is the plasmon at 11.67 eV.", "Up to 8 eV, the mean ε₂ of the transitions between bands has a local peak of 9.1 at 3.4 eV. For light polarised in the direction in which the crystal conducts best, the ε₂ of the transitions between bands is already over 1 at 0.3 eV, the lowest energy that is looked at, so no onset is given. A clear window, in which it stays under 1 just above the plasmon, is looked for only where the plasmon lies under 5 eV.", "At 633 nm, by axis, ε is −6.5 + 11i along b, −5.5 + 12i perpendicular to the bc plane and 2.9 + 13i along c. Depending on the polarisation, the reflectance runs from 44 to 59%, a contrast of 15 points.", "Between 0.5 and 5 eV, a small sphere of it in water absorbs with its most prominent peak at 2.32 eV, where its cross-section for each volume is 30 μm² per μm³ and ε is −3.2 + 5.8i for the polarisation that absorbs most. By 5 eV that cross-section has risen further, to 69. The sphere's plasmon needs ε₁ near −3.5 and a small ε₂.", "From 0.74 eV to 2.54 eV, ε₁ is negative for one polarisation and positive for another, and that is the widest of several such stretches. But to count as hyperbolic it has to be larger in size than ε₂ in both, and no such range is 0.05 eV wide. Within that stretch it comes nearest at 1.28 eV, where ε is −11 + 18i along b and 7.2 + 11i along c."]}, "run_times": {"this_property": ["r²SCAN single point with independent-particle optics (11 atoms, 240 k-points, 148 bands, k·p interpolation between the k-points): 93 s on 16 vCPUs (AMD EPYC)."]}}